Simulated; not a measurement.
{"formula": "CuZn2F8", "space_group": "C2/m", "property": "orbital make-up of the electronic states", "method": {"name": "r²SCAN, with Löwdin's projections of the states", "program": "our DFT code", "known_error": "In our tests on 61 crystals, our DFT code and VASP agreed within 0.05 eV on a centre and 1 point on a share nine times in ten, but another choice of orbitals often changes a share by 10 to 60% of itself, and typically moves a centre by 0.1 eV, or by 0.3 for an early metal's d and 0.7 for a metal's p."}, "notes": ["Our DFT code projects the states on free atoms' orbitals, made orthogonal by Löwdin's method, and our own script averages over energy, so counts and shares are approximate.", "A shell's centre is the mean energy of the middle 80% of its filled states, over all its element's atoms, and its marks are the means around their 10% and 90% points. Its count includes its share of the bonds, so a formally empty shell has one too.", "What a shell has below the lowest energy that is counted, as in the 2s bands of N, O and F, is left out, so its count can be short.", "In our tests against measurement (in arXiv:1505.05245 and arXiv:2007.11150), r²SCAN put the d states of Zn and Cd 1.6 to 3.2 eV too high.", "Energies are from the Fermi level, and states are counted down to −12 eV, or −17 for Zn 3d. A shell may have gaps between its marks, so its centre is a mean and needn't be a level. Weight in a distant band can pull a mark far out, and the centre too.", "Densities of states are of both spins, and are converged to about 5%, except beside narrow peaks and in dips. Those at the Fermi level are averaged over about 0.1 eV, so beside a steep edge they take in its tail.", "The rest of the states lies in shells that aren't named, such as most elements' outer s, or in no orbital, as between the atoms. Most metals' empty p shells aren't projected on, so their neighbours' counts and shares take in part of that weight.", "The remaining notes are on the crystal's structure and ground state.", "Without a U, r²SCAN can turn an insulating oxide or halide with moments into a metal.", "r²SCAN can give a metal moments that are too large, or that the real one lacks, and can choose the wrong order."], "caution": "The crystal's structure or ground state is in some doubt; see the notes after the results.", "structure": {"cell": {"a": 8.801, "b": 6.475, "c": 4.318, "beta": 90.92}, "sites": [["Cu", "2a", 0, 0, 0], ["Zn", "4i", 0.3754, 0, 0.7455], ["F", "4i", 0.1607, 0, 0.7293], ["F", "4i", 0.4034, 0, 0.26], ["F", "8j", 0.1077, 0.203, 0.2173]], "relaxed_in": "r²SCAN", "starting_structure": "a calculated one from the Alexandria database"}, "values": {"filled_shells": {"Cu 3d": {"electrons_per_atom": 8.6, "centre_eV": -3.75, "lower_mark_eV": -5.9, "upper_mark_eV": -1.2}, "Zn 3d": {"electrons_per_atom": 9.8, "centre_eV": -3.86, "lower_mark_eV": -5.2, "upper_mark_eV": -1.5}, "F 2p": {"electrons_per_atom": 5.6, "centre_eV": -2.37, "lower_mark_eV": -5.2, "upper_mark_eV": -0.7}}, "states_at_the_fermi_level_per_eV_per_atom": 0.21, "mean_states_per_eV_per_atom_in_ranges_from_the_fermi_level": {"−1.5 to 0 eV": 1.23, "−0.3 to 0 eV": 0.27, "0 to 0.3 eV": 0.19, "0 to 1.5 eV": 0.15}, "shares_at_the_fermi_level_percent": {"F 2p": 66, "Zn 3d": 23, "Cu 3d": 10, "the rest": 1}, "states_at_the_fermi_level_per_eV_per_atom_of_its_element": {"Cu 3d": 0.22, "Zn 3d": 0.26, "F 2p": 0.19}}, "ground_state": {"method": "r²SCAN", "program": "our DFT code", "energy_above_hull_meV_per_atom": 71, "magnetic_order": "ferromagnetic", "kind_of_order_is_decided_in_this_method": false}, "notes_on_the_results": {"notes": ["Within 1.5 eV of the Fermi level the density of states, per eV and atom and averaged over about 0.1 eV, is highest (2.24) at −1.00 eV. It stays above half of that from −1.98 to −0.68 eV, which reaches beyond those 1.5 eV. Unaveraged, it is under 0.002, as in a gap or a very light band, from about +0.43 to +1.13 eV.", "The remaining notes are on the crystal's structure and ground state.", "The magnetic order is undecided, since the lowest states are too close to rank with confidence.", "The ground state's Fermi level lies about 0.4 eV below a gap of about 0.7 eV, with 1 hole between them for every 11 atoms."]}, "run_times": {"this_property": ["Our DFT code, r²SCAN single point with density of states (11 atoms, 392 k-points, 2,535-point k-mesh for the density of states, spin-polarised): 61 s on 16 vCPUs (AMD EPYC)."]}}